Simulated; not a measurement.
{"formula": "LaMgInBi3", "space_group": "P2_1/m", "property": "relaxed structure and formation energy", "method": {"name": "r²SCAN+rVV10", "program": "our DFT code"}, "notes": ["A learned potential took the relaxation's first steps, and DFT finished it. No distortion of lower symmetry was looked for, except any that an order of spins or orbitals brings, so the crystal may be unstable against one.", "The values with spin–orbit coupling rest on a further run, with no atom moved. All the others leave it out. In our tests on six compounds, our DFT code and VASP differed by 0.01 eV per atom on average in the coupling's effect on the formation energy.", "The hull is built from a list of measured and predicted phases of these elements, in the same method. Most of those were relaxed by a learned potential and then loosely by DFT, which in a few left the potential's cell as it was.", "Without spin–orbit coupling, which lowers free atoms of Tl, Pb, Bi and Po, the cohesive energy is too high.", "The states at the Fermi level are averaged over about 0.1 eV.", "A label such as Bi1 counts that element's sites, in the structure's order.", "Our list of phases has no other structure of this formula, so none was compared."], "values": {"formation_energy_eV_per_atom": -0.484, "energy_above_hull_meV_per_atom": 61, "cohesive_energy_eV_per_atom": 3.21, "band_gap_eV": 0.0, "states_at_fermi_level_per_eV_per_atom": 0.26, "unenhanced_sommerfeld_coefficient_mJ_per_K2_per_mol_of_atoms": 0.6, "density_g_per_cm3": 8.08, "volume_Å3_per_atom": 30.98, "magnetic_order": "none", "formation_energy_with_spin_orbit_eV_per_atom": -0.465, "band_gap_with_spin_orbit_eV": 0.0, "states_at_fermi_level_with_spin_orbit_per_eV_per_atom": 0.29, "dimensions_of_bonding": 3, "is_polar": false, "nearest_neighbours_Å": {"In–Bi": 2.94, "Mg–Bi": 2.95, "La–Bi": 3.33}, "neighbours": {"La": "7 Bi (2 at 3.33, 2 at 3.42 and 3 at 3.48 Å) and 3 In (2 at 3.61 and 1 at 3.91 Å)", "Mg": "5 Bi (1 at 2.95, 2 at 2.99 and 2 at 3.05 Å) and 2 Mg at 3.65 Å", "In": "5 Bi at 2.94 to 3.52 Å and 3 La (2 at 3.61 and 1 at 3.91 Å)", "Bi1": "1 In at 2.96 Å, 2 Mg at 3.05 Å, 1 Bi at 3.38 Å and 2 La at 3.42 Å", "Bi2": "3 Mg (1 at 2.95 and 2 at 2.99 Å), 2 La at 3.33 Å, 1 Bi at 3.38 Å and 1 In at 3.52 Å", "Bi3": "3 In (2 at 2.94 and 1 at 3.30 Å, the nearest two 104° apart) and 3 La at 3.48 Å"}, "shortest_distances_of_other_pairs_Å": {"In–In": 3.94}, "lowest_mixture_of_other_formulas": [{"formula": "La3Mg2Bi6", "space_group": "C2/m", "share_of_atoms": 0.524, "formation_energy_eV_per_atom": -0.827, "structure_is_by_analogy": true}, {"formula": "InBi", "space_group": "F-43m", "share_of_atoms": 0.286, "formation_energy_eV_per_atom": -0.04, "structure_is_from": "the Materials Project"}, {"formula": "LaMg3Bi3", "space_group": "R-3", "share_of_atoms": 0.167, "formation_energy_eV_per_atom": -0.604, "structure_is_by_analogy": true}, {"formula": "In", "share_of_atoms": 0.024}], "energy_above_that_mixture_meV_per_atom": 61}, "structure": {"cell": {"a": 6.958, "b": 4.653, "c": 11.656, "beta": 99.83}, "sites": [["La", "2e", 0.2242, 0.25, 0.3032], ["Mg", "2e", 0.6597, 0.25, 0.0921], ["In", "2e", 0.1339, 0.25, 0.6248], ["Bi", "2e", 0.053, 0.25, 0.8661], ["Bi", "2e", 0.5612, 0.25, 0.8353], ["Bi", "2e", 0.689, 0.25, 0.4716]], "relaxed_in": "r²SCAN+rVV10", "before_relaxation": {"source": "a calculated one from the Alexandria database", "space_group": "P2_1/m", "cell": {"a": 6.985, "b": 4.768, "c": 11.579, "beta": 99.16}, "sites": [["La", "2e", 0.2105, 0.25, 0.3036], ["Mg", "2e", 0.6555, 0.25, 0.0965], ["In", "2e", 0.136, 0.25, 0.6231], ["Bi", "2e", 0.057, 0.25, 0.8711], ["Bi", "2e", 0.5685, 0.25, 0.8334], ["Bi", "2e", 0.6796, 0.25, 0.4723]]}}, "notes_on_the_results": {"notes": ["The formation energy is relative to double hcp La, hcp Mg, fcc In and rhombohedral Bi.", "The InBi in the mixture lies 13 meV per atom below a measured form, which is in space group P4/nmm (COD 9008957).", "No moments survive from a start with parallel spins.", "Its electrons could fill whole bands, but these overlap the next by at least 1.88 eV."], "on_the_method": {"known_error": "On compounds with a large volume per atom in our tests, it missed measured formation enthalpies by 0.06 eV per atom and volumes by 1.7% on average. Its competing phases and elements may have used any of our builds. Put on one zero, their energies agreed within 0.13 meV per atom in nine of ten, but about one magnetic run in fifty ended in another state."}}, "run_times": {"relaxation_and_ground_state": ["The learned potential PET-MAD, first guess at the structure, which DFT may not use (12 atoms): 13 s on 4 vCPUs (AMD EPYC).", "Our DFT code, r²SCAN+rVV10 single point, 2 runs (12 atoms): 15 s (80 k-points, light settings) and 22 s (24 k-points, spin-polarised) on 4 vCPUs (AMD EPYC).", "Our DFT code, r²SCAN+rVV10 single point, 2 runs (12 atoms): 6 s (80 k-points, spin-polarised, light settings) and 15 s (252 k-points) on 16 vCPUs (AMD EPYC).", "Our DFT code, r²SCAN+rVV10 relaxation (12 atoms, 120 k-points, 8 steps): 31 s on 16 vCPUs (AMD EPYC).", "Our DFT code, r²SCAN+rVV10 single point with band energies (12 atoms, 140 k-points, bands at 200 k-points): 18 s on 16 vCPUs (AMD EPYC).", "Our DFT code, r²SCAN+rVV10 single point with density of states (12 atoms, 70 k-points, 560-point k-mesh for the density of states): 12 s on 16 vCPUs (AMD EPYC).", "Our DFT code, r²SCAN+rVV10+SOC single point with density of states (12 atoms, 70 k-points, 560-point k-mesh for the density of states): 73 s on 16 vCPUs (AMD EPYC).", "Together these used 45 vCPU-minutes."]}}